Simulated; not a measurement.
{"title": "Selective deposition: binding and first reactions of Mo(MeCp)(CO)₂(NO) [dicarbonyl(methylcyclopentadienyl)(nitrosyl)molybdenum] on hydroxylated monoclinic ZrO₂(-111), with 4.5 bridging OH per nm²", "notation": "A star marks what is bound to the surface. MeCp is methylcyclopentadienyl, CO is carbonyl and NO is nitrosyl.", "series": [{"series": "Selective deposition: Mo(MeCp)(CO)₂(NO) [dicarbonyl(methylcyclopentadienyl)(nitrosyl)molybdenum] on each surface", "what_changes": "the surface"}, {"series": "Selective deposition: each precursor on hydroxylated monoclinic ZrO₂(-111), with 4.5 bridging OH per nm²", "what_changes": "the precursor"}], "method": {"slab": "The slab was cut from the bulk crystal, with 3 trilayers, of which the lowest is held. Water was split on it, at places that were sought with the learned potential PET-MAD and ranked in r²SCAN+rVV10. Its back has the same ending, which is held too. For this record DFT relaxed all but the 45 held atoms of the slab's 126 (Zr₃₆H₁₂O₇₈), in a periodic cell of 11.97 by 12.18 Å at 114° (1.33 nm²) that is 32.5 Å high.", "dft": "Plane-wave PAW DFT, with a cutoff of 540 eV (around which the plane waves fade out), the Γ point alone, Gaussian smearing of 0.01 eV and a dipole correction. Each gas is one molecule in a box, at the same cutoff. Structures were converged on r²SCAN+rVV10's own forces, to 0.03 eV/Å unless a doubt says otherwise, by our optimiser, in which a learned potential only chooses the next point. Each energy is then a single point with a search for lower electronic states, magnetic ones included. The values in HSE06-D3(BJ), optB88-vdW, rev-vdW-DF2 and ωB97M-V are such single points on r²SCAN+rVV10's structures, and not those methods' own minima or saddles.", "search_for_poses": "Poses of the whole molecule were proposed by the learned potential PET-MAD-S 1.6.0 and another learned potential, from 240 starts and by brief heating. DFT relaxed 6 of the lowest. The bound state is the lowest that stayed whole, of those and of the reactions' own starts, and a lower one may exist.", "search_for_reactions": "The sorts of reaction were chosen by rule, from the molecule's groups and the face's sites. Each was searched with the potential PET-MAD (PET-MAD-S 1.6, learned from r²SCAN without spin), with D3(BJ) added, from many docked starts at a few sites of each kind and from the lowest poses, by climbing from half-made bonds and by driving them. A second search with a learned potential proposed further paths. DFT followed the likeliest paths of the likeliest sorts, going by their tops and by how firmly their products are held. A product is its own path's, and a lower one may lie at another site. A saddle has a negative curvature in DFT, and was followed down on both sides. No barrier was searched for between the gas, the bound state and a path's own start. A lower path, or another reaction altogether, may exist.", "warnings": "The optimiser's points go through the program's interface for dynamics, which can warn of a trajectory's energy whenever the search jumps to an unrelated structure. A real change of electronic state at a given structure shows against its single point, and is then listed as a doubt.", "states": "All of these are r²SCAN+rVV10's, unless a key names another method. An atom's number is its place in the cell, and a bonded neighbour is any atom within about 1.3 times the sum of the covalent radii, which at a saddle can be a mere contact. Energies count from the surface before the step, with any arriving gas far away. An imaginary wavenumber is from DFT's curvature along a direction that the optimiser's model gave, so its size is a lower limit. A slab's gap and edges are those of the whole thin slab at its k-points, surface states and underside included, so they aren't the material's own. Where a molecule has no bound empty level, its LUMO is a state of its box. The dipole is the whole cell's, and is positive where its positive end is on top. Lists of vibrations hold the other atoms still, and so can give a smaller imaginary one. Positions are those of the molecule and the atoms that hold it, with the vacuum along +z."}, "known_errors": ["This method's transition states missed our check against measurements: r²SCAN+rVV10 put 18 of 19, mostly of small molecules on silicon and metals, lower against the gas than experiments do, and was off by 0.38 eV on average (76% of their mean size, or 3.7 decades in a rate at 250 °C), and rev-vdW-DF2 by 0.30 eV (59%). A second check judged r²SCAN+rVV10's mean errors by pass marks that we fixed beforehand. Its measurements are mostly of small molecules, and its desorptions mostly of weakly bound ones, near 200 K. The 55 free-energy barriers to desorption from metals were 22% off, mostly too high, which passes, but is no better than guessing one value for all (rev-vdW-DF2 was 30% off, mostly too low, and misses). Without Au and Ag r²SCAN+rVV10's error is 32%, which would miss. The 31 on bare oxides and graphite were 18% off, which passes (rev-vdW-DF2 was 29% off, and misses). The 20 prefactors of desorption were 1.5 decades off, mostly too high, which only just passes, but is no better than guessing one value for all. The 16 free-energy barriers to a first reaction on metals were 26% off, mostly too low, which misses (rev-vdW-DF2 was 26% off, mostly too low, and misses). The 14 free-energy barriers to a layer's decomposition on metals were 51% off, mostly too high, which misses, and is no better than guessing one value for all (rev-vdW-DF2 was 50% off, and misses). The worst was four times too high, in a perfect layer that left its fragments no free site, and 3 more layers gave no value. The 10 chances that a precursor reacts at a collision were 4.2 decades off, too high in 8, which misses, and is no better than guessing one value for all (rev-vdW-DF2 was 4.0 decades off, too high in 8, and misses). About half of those references are our estimates from the dose that saturates a face, whereas the calculation is for its best site. The 12 chances that H₂ or CH₄ reacts at a collision with a metal were 1.6 decades off, too high in 12, which passes (rev-vdW-DF2 was 1.0 decades off, too high in 10, and passes). The 43 full layers' densities were 27% off, which misses. On metals the outcome was right for 42 of 43 molecules that react on heating, and 18 of 27 that leave whole, which misses. Another 5 of its slowest cases hadn't ended. No rate was checked for a precursor of Mo, Ru or Hf, on a native oxide, or for any precursor on a layer.", "In r²SCAN+rVV10, 39 bound states moved by 0.02 eV on average (1% of the binding), and by 0.2 eV at most. The tops of 34 fastest reactions moved by 0.11 eV (11% of the barrier): four were lower by 0.1 to 0.5 eV, and three were higher, the worst by 0.8 and 1.2 eV. Once a slower reaction's top fell by 0.5 eV, which made it the fastest. Both searches share their potentials and their rules for sites, so they can miss the same path.", "Outside the rates, energies are electronic ones, extrapolated to no smearing, with no zero-point, thermal or entropy terms and no spin–orbit coupling. They hold for this slab and coverage, and the slab's size wasn't varied for this case.", "The face is one ideal slab, without steps, defects or impurities other than any that its description names, and it carries one such molecule in each cell.", "These are calculated steps on ideal slabs, and no forecast of whether or where a film grows, even where the methods agree. A rule that we built on such steps called 22 of 50 published cases of selective deposition rightly (44%), where always saying “no selectivity” gets 25."], "binding": {"value": {"quantity": "adsorption energy, which is negative where it binds. With its sign turned it's the barrier to desorption, if none lies in the way of adsorption", "eV": {"r²SCAN+rVV10": -1.08, "HSE06-D3(BJ)": -1.22, "optB88-vdW": -1.08, "rev-vdW-DF2": -0.82, "ωB97M-V": -1.18}, "agreement": "The slab's 5 methods with dispersion agree on the sign, and span 0.40 eV, or 37% of r²SCAN+rVV10's value."}, "relaxed_poses_above_the_lowest_in_r²SCAN+rVV10_eV": "0.00, 0.07, 0.15, 0.25, 0.28 (it reacted), 0.31. These are the relaxations' own energies, before any search for a lower magnetic state.", "held_by": "1 bond between its O and the face's Zr and 1 hydrogen bond between its O and the face's H", "shortest_distances_Å": {"its O to the face's Zr": 2.52, "its O to the face's H": 1.96}, "states": {"the surface alone": {"bonded_neighbours_Å": {"Zr103": "O82 2.07, O86 2.14, O107 2.17, O114 2.19, O117 2.22, O111 2.27, O119 2.36", "H122": "O116 0.96"}, "bader_charges_e": {"Zr103": 2.7, "H122": 0.57}, "gap_eV": {"r²SCAN+rVV10": 4.43, "HSE06-D3(BJ)": 5.56}, "band_edges_from_the_vacuum_eV": {"r²SCAN+rVV10": {"highest_filled": -6.52, "lowest_empty": -2.09}, "HSE06-D3(BJ)": {"highest_filled": -7.22, "lowest_empty": -1.67}}, "dipole_e_Å": 0.0}, "the free molecule": {"bonded_neighbours_Å": {"Mo127": "N145 1.81, C143 1.98, C141 1.98, C132 2.35, C133 2.36, C131 2.37, C128 2.38, C129 2.40", "O144": "C143 1.15", "O146": "N145 1.17"}, "bader_charges_e": {"Mo127": 1.51, "O144": -1.19, "O146": -0.44}, "homo_lumo_gap_eV": {"r²SCAN+rVV10": 2.92, "HSE06-D3(BJ)": 3.74}}, "the bound molecule": {"bonded_neighbours_Å": {"Zr103": "8 O at 2.10 to 2.52", "H122": "O116 0.96", "Mo127": "N145 1.80, C143 1.97, C141 1.99, C133 2.33, C128 2.35, C132 2.35, C131 2.39, C129 2.41", "O144": "C143 1.15", "O146": "N145 1.18, Zr103 2.52"}, "bader_charges_e": {"Zr103": 2.71, "H122": 0.59, "Mo127": 1.55, "O144": -1.21, "O146": -0.53, "sum over the atoms from the gas": -0.01}, "gap_eV": {"r²SCAN+rVV10": 2.86, "HSE06-D3(BJ)": 3.69}, "dipole_e_Å": 0.45}}, "vibrations": {"method": "r²SCAN+rVV10, harmonic, with imaginary wavenumbers written as negative", "moving_atoms": "C8H9MoNO4", "zero_point_energy_less_the_reactants_eV": 0.05, "wavenumbers_per_cm": [3787, 3663, 3235, 3212, 3208, 3175, 3105, 3077, 3010, 2051, 1975, 1699, 1516, 1497, 1483, 1416, 1414, 1395, 1367, 1267, 1246, 1087, 1066, 1055, 1042, 995, 946, 933, 889, 861, 856, 813, 795, 778, 651, 644, 640, 622, 616, 599, 563, 523, 517, 475, 465, 456, 449, 405, 390, 386, 352, 335, 323, 319, 255, 211, 177, 168, 150, 138, 97, 89, 67, 67, 55, 46, 39, 35, 28]}, "positions_Å": "Zr103 -1.35 3.53 14.85; O116 -5.28 6.23 15.75; H122 -4.77 6.85 16.29; Mo127 -1.04 6.59 18.79; C128 0.64 8.12 18.19; C129 -0.14 8.79 19.17; C130 -0.89 10.07 18.96; C131 -0.03 8.06 20.38; C132 0.84 6.94 20.16; C133 1.26 6.99 18.80; H134 0.76 8.46 17.17; H135 -1.38 10.10 17.99; H136 -0.19 10.91 19.02; H137 -1.65 10.21 19.73; H138 -0.51 8.31 21.31; H139 1.13 6.22 20.90; H140 1.93 6.30 18.31; C141 -2.31 5.93 20.17; O142 -3.01 5.54 20.99; C143 -2.57 7.39 17.82; O144 -3.44 7.90 17.27; N145 -1.11 5.04 17.88; O146 -1.09 4.01 17.31"}, "reactions": [{"sort": "exchange of its MeCp with the face's O–H", "equation": "O–H* + Mo(MeCp)(CO)₂(NO) → O–Mo(CO)₂(NO)* + MeCpH", "reacting_bonds": {"where_the_path's_search_began": "at an OH bonded to two Zr, with that group's own hydrogen", "bonds_to_form": ["H126–C131", "Mo127–O118"], "bonds_to_break": ["O118–H126"], "bonds_free_to_break_or_stay": ["Mo127–C128", "Mo127–C129", "Mo127–C131", "Mo127–C132", "Mo127–C133"]}, "outcome": "One saddle was found on the path.", "values": [{"quantity": "barrier, from the bound molecule to the highest saddle", "eV": {"r²SCAN+rVV10": 1.06, "HSE06-D3(BJ)": 1.13, "optB88-vdW": 0.98, "rev-vdW-DF2": 1.04, "ωB97M-V": 1.6}, "agreement": "The slab's 5 methods with dispersion span 0.62 eV, or 58% of r²SCAN+rVV10's value."}, {"quantity": "energy of the highest saddle, from the reactants apart", "eV": {"r²SCAN+rVV10": -0.02, "HSE06-D3(BJ)": -0.09, "optB88-vdW": -0.1, "rev-vdW-DF2": 0.22, "ωB97M-V": 0.42}, "agreement": "The slab's 5 methods with dispersion disagree on the sign, and span 0.52 eV."}, {"quantity": "reaction energy with all the products on the surface, from the reactants apart", "eV": {"r²SCAN+rVV10": -0.21, "HSE06-D3(BJ)": -0.29, "optB88-vdW": -0.34, "rev-vdW-DF2": 0.03, "ωB97M-V": 0.11}, "agreement": "The slab's 5 methods with dispersion disagree on the sign, and span 0.45 eV, or 214% of r²SCAN+rVV10's value."}, {"quantity": "reaction energy with the by-product in the gas, from the reactants apart", "eV": {"r²SCAN+rVV10": 0.27, "HSE06-D3(BJ)": 0.14, "optB88-vdW": 0.15, "rev-vdW-DF2": 0.33, "ωB97M-V": 0.59}, "agreement": "The slab's 5 methods with dispersion agree on the sign, and span 0.45 eV, or 167% of r²SCAN+rVV10's value."}, {"quantity": "desorption energy of the by-product, which includes the surface's relaxation afterwards, with no barrier searched for", "eV": {"r²SCAN+rVV10": 0.47, "HSE06-D3(BJ)": 0.44, "optB88-vdW": 0.49, "rev-vdW-DF2": 0.3, "ωB97M-V": 0.48}, "agreement": "The slab's 5 methods with dispersion agree on the sign, and span 0.19 eV, or 40% of r²SCAN+rVV10's value."}], "notes": ["Where two minima follow each other on the path, the saddle between them wasn't located. They can differ in conformation or in bonding.", "HSE06-D3(BJ)'s values are less sure, since the program warned of the surface after the step (dispersion reference change)."], "states": [{"state": "the path's start", "is": "a minimum", "energy_eV": -0.87, "lengths_Å": {"H126–C131": 3.25, "Mo127–O118": 3.88, "O118–H126": 0.96, "Mo127–C128": 2.38, "Mo127–C129": 2.4, "Mo127–C131": 2.37, "Mo127–C132": 2.36, "Mo127–C133": 2.37}, "bonded_neighbours_Å": {"O118": "H126 0.96, Zr98 2.06", "H126": "O118 0.96", "Mo127": "N145 1.82, C143 1.95, C141 1.96, C132 2.36, C133 2.37, C131 2.37, C128 2.38, C129 2.40", "C128": "H134 1.08, C133 1.42, C129 1.43, Mo127 2.38", "C129": "C131 1.42, C128 1.43, C130 1.49, Mo127 2.40", "C131": "H138 1.08, C129 1.42, C132 1.43, Mo127 2.37", "C132": "H139 1.08, C133 1.42, C131 1.43, Mo127 2.36", "C133": "H140 1.08, C132 1.42, C128 1.42, Mo127 2.37"}, "bader_charges_e": {"O118": -1.22, "H126": 0.53, "Mo127": 1.55, "C128": -0.16, "C129": -0.1, "C131": -0.15, "C132": -0.15, "C133": -0.15, "sum over the atoms from the gas": 0.0}, "gap_eV": {"r²SCAN+rVV10": 2.93, "HSE06-D3(BJ)": 3.76}, "dipole_e_Å": 0.53, "other_bonds_since_the_reactants": "Zr102–O142 and Zr105–O144 formed, and Zr105–O118 parted"}, {"state": "intermediate 1", "is": "a minimum", "energy_eV": -0.72, "lengths_Å": {"H126–C131": 2.09, "Mo127–O118": 2.18, "O118–H126": 0.97, "Mo127–C128": 2.52, "Mo127–C129": 3.1, "Mo127–C131": 3.21, "Mo127–C132": 2.74, "Mo127–C133": 2.37}, "other_bonds_since_the_reactants": "Zr102–O142 and Zr105–O144 formed, and Zr105–O118 parted"}, {"state": "the saddle", "is": "a saddle", "energy_eV": -0.02, "lengths_Å": {"H126–C131": 1.26, "Mo127–O118": 2.04, "O118–H126": 1.4, "Mo127–C128": 2.57, "Mo127–C129": 3.04, "Mo127–C131": 3.19, "Mo127–C132": 2.94, "Mo127–C133": 2.53}, "angles_deg": {"O118–H126–C131": 156, "Mo127–C131–H126": 53, "H126–O118–Mo127": 97, "C128–Mo127–O118": 95, "C129–Mo127–O118": 69, "C131–Mo127–O118": 54, "C132–Mo127–O118": 73, "C133–Mo127–O118": 99}, "imaginary_wavenumber_per_cm": 752, "bonded_neighbours_Å": {"O118": "Mo127 2.04, Zr98 2.07", "H126": "C131 1.26", "Mo127": "N145 1.83, C143 1.92, C141 1.94, C133 2.53, C128 2.57, O118 2.04", "C128": "H134 1.08, C129 1.38, C133 1.45, Mo127 2.57", "C129": "C128 1.38, C131 1.46, C130 1.48", "C131": "H138 1.09, H126 1.26, C132 1.46, C129 1.46", "C132": "H139 1.08, C133 1.38, C131 1.46", "C133": "H140 1.08, C132 1.38, C128 1.45, Mo127 2.53"}, "bader_charges_e": {"O118": -1.22, "H126": 0.34, "Mo127": 1.69, "C128": -0.16, "C129": -0.03, "C131": -0.19, "C132": -0.08, "C133": -0.15}, "gap_eV": {"r²SCAN+rVV10": 2.9, "HSE06-D3(BJ)": 3.7}, "dipole_e_Å": 0.05, "other_bonds_since_the_reactants": "Zr102–O142 and Zr105–O144 formed, and Zr105–O118 parted"}, {"state": "the path's end", "is": "a minimum", "energy_eV": -0.21, "lengths_Å": {"H126–C131": 1.1, "Mo127–O118": 1.98, "O118–H126": 2.13, "Mo127–C128": 2.61, "Mo127–C129": 2.98, "Mo127–C131": 3.23, "Mo127–C132": 2.9, "Mo127–C133": 2.58}, "bonded_neighbours_Å": {"O118": "Mo127 1.98, Zr98 2.01", "H126": "C131 1.10", "Mo127": "N145 1.84, C143 1.92, C141 1.94, C133 2.58, C128 2.61, O118 1.98", "C128": "H134 1.08, C129 1.36, C133 1.47, Mo127 2.61", "C129": "C128 1.36, C130 1.48, C131 1.50", "C131": "H126 1.10, H138 1.10, C132 1.49, C129 1.50", "C132": "H139 1.08, C133 1.36, C131 1.49", "C133": "H140 1.08, C132 1.36, C128 1.47, Mo127 2.58"}, "bader_charges_e": {"O118": -1.23, "H126": 0.09, "Mo127": 1.71, "C128": -0.13, "C129": -0.04, "C131": -0.01, "C132": -0.08, "C133": -0.12}, "gap_eV": {"r²SCAN+rVV10": 2.79, "HSE06-D3(BJ)": 3.58}, "dipole_e_Å": 0.22, "other_bonds_since_the_reactants": "Zr102–O142 and Zr105–O144 formed, and Zr105–O118 parted"}, {"state": "the surface after the step", "is": "a minimum", "lengths_Å": {"Mo127–O118": 1.97}, "bonded_neighbours_Å": {"O118": "Mo127 1.97, Zr98 1.99", "Mo127": "N145 1.82, C143 1.96, C141 1.98, O118 1.97, O108 2.16"}, "bader_charges_e": {"O118": -1.24, "Mo127": 1.74}, "gap_eV": {"r²SCAN+rVV10": 2.39, "HSE06-D3(BJ)": 3.14}, "band_edges_from_the_vacuum_eV": {"r²SCAN+rVV10": {"highest_filled": -5.98, "lowest_empty": -3.59}, "HSE06-D3(BJ)": {"highest_filled": -6.43, "lowest_empty": -3.29}}, "dipole_e_Å": -0.57, "other_bonds_since_the_reactants": "O108–Mo127 formed, and Zr105–O118 parted"}, {"state": "the leaving gas", "is": "a molecule of C₆H₈", "lengths_Å": {"H126–C131": 1.1}, "bonded_neighbours_Å": {"H126": "C131 1.10", "C128": "H134 1.08, C129 1.35, C133 1.46", "C129": "C128 1.35, C130 1.49, C131 1.50", "C131": "H138 1.10, H126 1.10, C132 1.50, C129 1.50", "C132": "H139 1.08, C133 1.35, C131 1.50", "C133": "H140 1.08, C132 1.35, C128 1.46"}, "bader_charges_e": {"H126": 0.02, "C128": -0.04, "C129": -0.03, "C131": 0.01, "C132": -0.05, "C133": -0.04}, "homo_lumo_gap_eV": {"r²SCAN+rVV10": 3.97, "HSE06-D3(BJ)": 4.79}}], "vibrations_at_its_top": {"method": "r²SCAN+rVV10, harmonic, with imaginary wavenumbers written as negative", "moving_atoms": "C8H8MoNO4", "zero_point_energy_less_the_reactants_eV": -0.11, "wavenumbers_per_cm": [3218, 3202, 3191, 3106, 3104, 3057, 3001, 1984, 1883, 1782, 1555, 1542, 1478, 1469, 1462, 1401, 1388, 1351, 1266, 1231, 1198, 1113, 1055, 1027, 1014, 1003, 974, 930, 917, 847, 840, 802, 722, 673, 652, 638, 629, 612, 600, 575, 522, 516, 496, 486, 476, 435, 339, 313, 273, 196, 186, 168, 160, 149, 142, 123, 113, 101, 85, 73, 70, 60, 45, 38, 34, -779]}, "positions_Å": {"the saddle": "Zr98 -3.62 9.41 14.44; Zr102 -1.06 7.02 14.44; Zr105 -0.55 10.98 14.70; O118 -3.83 9.06 16.47; H126 -5.14 9.02 16.96; Mo127 -2.87 9.01 18.28; C128 -4.88 9.88 19.63; C129 -5.65 10.22 18.53; C130 -5.95 11.57 18.01; C131 -6.03 8.98 17.85; C132 -5.56 7.90 18.70; C133 -4.85 8.43 19.75; H134 -4.46 10.58 20.34; H135 -5.63 12.35 18.70; H136 -7.02 11.70 17.82; H137 -5.44 11.76 17.06; H138 -6.98 8.92 17.32; H139 -5.72 6.84 18.51; H140 -4.41 7.88 20.57; C141 -1.55 7.80 17.54; O142 -0.74 7.12 17.05; C143 -1.64 10.35 17.66; O144 -0.91 11.14 17.23; N145 -2.02 8.95 19.89; O146 -1.44 8.91 20.91", "the surface after the step": "Zr98 -3.68 9.41 14.40; O108 -1.45 9.05 15.11; O118 -3.73 8.86 16.32; Mo127 -1.99 9.09 17.21; C141 -0.31 8.15 17.68; O142 0.65 7.56 17.93; C143 -0.89 10.63 17.69; O144 -0.28 11.58 17.97; N145 -2.48 9.05 18.96; O146 -2.73 9.03 20.10"}}, {"sort": "loss of its CO to the gas", "equation": "Mo(MeCp)(CO)₂(NO) → Mo(MeCp)(CO)(NO)* + CO", "reacting_bonds": {"where_the_path's_search_began": "at an OH bonded to two Zr", "bonds_to_form": ["Mo127–O118"], "bonds_to_break": ["Mo127–C141"]}, "outcome": "One saddle was found on the path.", "doubts": ["Some of these results are doubtful; see the notes after them."], "values": [{"quantity": "barrier, from the bound molecule to the highest saddle", "eV": {"r²SCAN+rVV10": 0.96, "HSE06-D3(BJ)": 1.0, "optB88-vdW": 0.97, "rev-vdW-DF2": 1.04, "ωB97M-V": 0.84}, "agreement": "The slab's 5 methods with dispersion span 0.20 eV, or 21% of r²SCAN+rVV10's value."}, {"quantity": "energy of the highest saddle, from the reactants apart", "eV": {"r²SCAN+rVV10": -0.12, "HSE06-D3(BJ)": -0.22, "optB88-vdW": -0.11, "rev-vdW-DF2": 0.21, "ωB97M-V": -0.34}, "agreement": "The slab's 5 methods with dispersion disagree on the sign, and span 0.55 eV, or 458% of r²SCAN+rVV10's value."}, {"quantity": "reaction energy with all the products on the surface, from the reactants apart", "eV": {"r²SCAN+rVV10": -0.41, "HSE06-D3(BJ)": -0.63, "optB88-vdW": -0.41, "rev-vdW-DF2": -0.08, "ωB97M-V": -0.86}, "agreement": "The slab's 5 methods with dispersion agree on the sign, and span 0.78 eV, or 190% of r²SCAN+rVV10's value."}, {"quantity": "reaction energy with the by-product in the gas, from the reactants apart", "eV": {"r²SCAN+rVV10": -0.19, "HSE06-D3(BJ)": -0.41, "optB88-vdW": -0.17, "rev-vdW-DF2": 0.1, "ωB97M-V": -0.66}, "agreement": "The slab's 5 methods with dispersion disagree on the sign, and span 0.76 eV, or 400% of r²SCAN+rVV10's value."}, {"quantity": "desorption energy of the by-product, which includes the surface's relaxation afterwards, with no barrier searched for", "eV": {"r²SCAN+rVV10": 0.22, "HSE06-D3(BJ)": 0.22, "optB88-vdW": 0.24, "rev-vdW-DF2": 0.18, "ωB97M-V": 0.2}, "agreement": "The slab's 5 methods with dispersion agree on the sign, and span 0.06 eV, or 27% of r²SCAN+rVV10's value."}], "states": [{"state": "the saddle", "is": "a saddle", "energy_eV": -0.12, "lengths_Å": {"Mo127–O118": 2.12, "Mo127–C141": 2.54}, "angles_deg": {"C141–Mo127–O118": 154}, "imaginary_wavenumber_per_cm": 201, "bonded_neighbours_Å": {"O118": "H126 0.96, Mo127 2.12, Zr98 2.21", "Mo127": "N145 1.78, C143 1.91, C132 2.38, C133 2.39, C131 2.47, C128 2.49, C141 2.54, C129 2.58, O118 2.12", "C141": "O142 1.14, Mo127 2.54"}, "bader_charges_e": {"O118": -1.23, "Mo127": 1.73, "C141": 1.05}, "gap_eV": {"r²SCAN+rVV10": 2.25, "HSE06-D3(BJ)": 3.1}, "dipole_e_Å": 0.19, "other_bonds_since_the_reactants": "Zr102–O144 and Zr105–O146 formed, and Zr105–O118 parted"}, {"state": "the path's end", "is": "a minimum", "energy_eV": -0.41, "lengths_Å": {"Mo127–O118": 2.12, "Mo127–C141": 3.59}, "bonded_neighbours_Å": {"O118": "H126 0.96, Mo127 2.12, Zr98 2.21", "Mo127": "N145 1.77, C143 1.91, C133 2.30, C132 2.31, C131 2.41, C128 2.41, C129 2.48, O118 2.12", "C141": "O142 1.13"}, "bader_charges_e": {"O118": -1.23, "Mo127": 1.68, "C141": 1.19}, "gap_eV": {"r²SCAN+rVV10": 2.33, "HSE06-D3(BJ)": 3.23}, "dipole_e_Å": 0.28, "other_bonds_since_the_reactants": "Zr102–O144 and Zr105–O146 formed, and Zr105–O118 parted"}, {"state": "the surface after the step", "is": "a minimum", "lengths_Å": {"Mo127–O118": 2.13}, "bonded_neighbours_Å": {"O118": "H126 0.96, Mo127 2.13, Zr98 2.20", "Mo127": "N145 1.77, C143 1.91, C133 2.30, C132 2.31, C131 2.41, C128 2.41, C129 2.48, O118 2.13"}, "bader_charges_e": {"O118": -1.24, "Mo127": 1.68}, "gap_eV": {"r²SCAN+rVV10": 2.33, "HSE06-D3(BJ)": 3.23}, "band_edges_from_the_vacuum_eV": {"r²SCAN+rVV10": {"highest_filled": -4.5, "lowest_empty": -2.17}, "HSE06-D3(BJ)": {"highest_filled": -5.01, "lowest_empty": -1.78}}, "dipole_e_Å": 0.29, "other_bonds_since_the_reactants": "Zr102–O144 and Zr105–O146 formed, and Zr105–O118 parted"}], "notes_on_the_results": {"doubts": ["Another proposed path, which might be lower, came to nothing in DFT. What stays took another site."]}}], "other_sorts_that_were_searched": [{"sort": "scission of its Mo–MeCp bond", "equation": "Mo(MeCp)(CO)₂(NO) → Mo(CO)₂(NO)* + MeCp*", "outcome": "The potential ranked it behind those above, so DFT didn't follow it."}], "rates": {"about": "Rates are by transition-state theory, from each named method's energies on r²SCAN+rVV10's structures, with a value for each temperature. The spread is the range of the methods' logarithms. rev-vdW-DF2 and optB88-vdW are close kin, so their agreement shows little. Gases are ideal, with their translation, rigid rotation, symmetry number and spin. Calculated vibrations are r²SCAN+rVV10's harmonic ones, of the whole molecule and of the surface's light atoms that it engages. A small imaginary one counts as real, and any under 50 cm⁻¹ is raised to that. Estimated vibrations come from a rule of ours, which turns a gas's rigid motions into soft vibrations and is fitted to calculated ones, so their prefactors are only typical ones. On 919 calculated states, most of them outside that fit, it misses the free energy's thermal part by 12% on average (about 13-fold in a rate at 280 °C), and by far more with bulky ligands, so it's shifted to match a like calculated state where there is one. Every site is taken to cover 0.2 nm², to match the calculated one, to ignore its neighbours and to trap each molecule that strikes it while it's empty. Desorption follows from that by detailed balance. “At once” marks a constant over kT/h, about 10¹³ s⁻¹, where this theory fails and no spread is given. A reaction's rate is how fast an unreacted site is converted for good, if that were its only reaction. A product can fall back until its by-product leaves, or until a further step uses it up, which is assumed to take a second. Only the time that a site spends unreacted is counted, so a rate can exceed that step's. The rate includes the wait for a molecule, so it can't exceed the collisions, and methods that all reach that limit may still differ on the barrier. Tunnelling, other conformers and a weakly bound molecule's free gliding are left out, so the spread isn't the whole error. These are single steps on an ideal face, and not rates of growth.", "celsius": [150, 250, 350, 450], "gas_pressure_Pa": 10, "log10_collisions_with_a_site_per_second": [4.2, 4.2, 4.1, 4.1], "the_whole_molecule": {"vibrations": "calculated", "entropy_of_adsorption_J_per_mol_K_at_250_C_and_1_bar": -210, "desorption": {"log10_prefactor_per_second_at_250_C": 18.9, "arrhenius_activation_energy_eV_at_250_C": {"r²SCAN+rVV10": 0.97, "rev-vdW-DF2": 0.71, "optB88-vdW": 0.96, "HSE06-D3(BJ)": 1.11, "ωB97M-V": 1.07}, "log10_rate_constant_per_second": {"r²SCAN+rVV10": [7.3, 9.6, 11.1, 12.1], "rev-vdW-DF2": [10.5, 12.1, "at once", "at once"], "optB88-vdW": [7.4, 9.6, 11.1, 12.1], "HSE06-D3(BJ)": [5.7, 8.2, 9.9, 11.1], "ωB97M-V": [6.2, 8.6, 10.3, 11.4], "spread": [4.8, 3.9, null, null]}}, "log10_share_of_sites_taken_if_it_did_not_react": {"r²SCAN+rVV10": [-3.1, -5.4, -6.9, -8.0], "rev-vdW-DF2": [-6.3, -7.9, -9.1, -9.8], "optB88-vdW": [-3.2, -5.5, -7.0, -8.0], "HSE06-D3(BJ)": [-1.5, -4.1, -5.8, -7.0], "ωB97M-V": [-2.0, -4.5, -6.1, -7.3], "spread": [4.8, 3.8, 3.3, 2.8]}}, "reactions": [{"equation": "O–H* + Mo(MeCp)(CO)₂(NO) → O–Mo(CO)₂(NO)* + MeCpH", "vibrations": "calculated and estimated", "over_its_transition_state_from_the_bound_molecule": {"log10_prefactor_per_second_at_250_C": 13.1, "arrhenius_activation_energy_eV_at_250_C": {"r²SCAN+rVV10": 0.93, "rev-vdW-DF2": 0.9, "optB88-vdW": 0.84, "HSE06-D3(BJ)": 1.0, "ωB97M-V": 1.46}, "log10_rate_constant_per_second": {"r²SCAN+rVV10": [2.1, 4.2, 5.6, 6.6], "rev-vdW-DF2": [2.4, 4.4, 5.8, 6.8], "optB88-vdW": [3.1, 5.0, 6.3, 7.2], "HSE06-D3(BJ)": [1.2, 3.5, 5.0, 6.2], "ωB97M-V": [-4.3, -1.0, 1.3, 2.9], "spread": [7.4, 6.0, 5.0, 4.3]}}, "log10_reverse_rate_constant_per_second": {"r²SCAN+rVV10": [11.0, 11.4, 11.6, 11.9], "rev-vdW-DF2": [10.9, 11.3, 11.6, 11.8], "optB88-vdW": [10.3, 10.8, 11.2, 11.5], "HSE06-D3(BJ)": [10.8, 11.2, 11.5, 11.8], "ωB97M-V": [9.5, 10.2, 10.6, 11.0], "spread": [1.5, 1.2, 1.0, 0.9]}, "desorption_of_its_by_product": {"log10_prefactor_per_second_at_250_C": 17.4, "arrhenius_activation_energy_eV_at_250_C": {"r²SCAN+rVV10": 0.48, "optB88-vdW": 0.5, "ωB97M-V": 0.49}, "log10_rate_constant_per_second": {"r²SCAN+rVV10": [11.6, 12.7, "at once", "at once"], "rev-vdW-DF2": ["at once", "at once", "at once", "at once"], "optB88-vdW": [11.4, 12.5, "at once", "at once"], "HSE06-D3(BJ)": [12.0, "at once", "at once", "at once"], "ωB97M-V": [11.5, 12.6, "at once", "at once"]}}, "log10_chance_that_a_colliding_molecule_reacts_before_it_leaves": {"r²SCAN+rVV10": [-5.4, -5.4, -5.5, -5.5], "rev-vdW-DF2": [-8.1, -7.7, -7.4, -7.1], "optB88-vdW": [-4.4, -4.6, -4.8, -4.9], "HSE06-D3(BJ)": [-4.5, -4.7, -4.9, -5.0], "ωB97M-V": [-10.5, -9.6, -9.0, -8.5], "spread": [6.1, 5.0, 4.2, 3.6]}, "log10_rate_per_site_per_second_if_it_were_the_only_reaction": {"r²SCAN+rVV10": [-1.2, -1.3, -1.3, -1.4], "rev-vdW-DF2": [-3.9, -3.5, -3.2, -3.0], "optB88-vdW": [-0.2, -0.5, -0.7, -0.8], "HSE06-D3(BJ)": [-0.3, -0.6, -0.8, -0.9], "ωB97M-V": [-6.3, -5.5, -4.9, -4.4], "spread": [6.1, 5.0, 4.2, 3.6]}}, {"equation": "Mo(MeCp)(CO)₂(NO) → Mo(MeCp)(CO)(NO)* + CO", "vibrations": "calculated", "over_its_transition_state_from_the_bound_molecule": {"log10_prefactor_per_second_at_250_C": 12.9, "log10_rate_constant_per_second": {"r²SCAN+rVV10": [1.9, 4.0, 5.5, 6.5], "rev-vdW-DF2": [1.0, 3.3, 4.9, 6.0], "optB88-vdW": [1.8, 4.0, 5.4, 6.5], "HSE06-D3(BJ)": [1.4, 3.6, 5.1, 6.2], "ωB97M-V": [3.3, 5.2, 6.4, 7.3], "spread": [2.3, 1.9, 1.5, 1.3]}}, "log10_rate_per_site_per_second_if_it_were_the_only_reaction": {"r²SCAN+rVV10": [-1.2, -1.4, -1.5, -1.5], "rev-vdW-DF2": [-5.2, -4.6, -4.2, -3.9], "optB88-vdW": [-1.3, -1.5, -1.6, -1.6], "HSE06-D3(BJ)": [-0.1, -0.4, -0.7, -0.8], "ωB97M-V": [1.3, 0.7, 0.3, 0.0], "spread": [6.5, 5.3, 4.5, 3.9]}}]}, "notes_on_the_results": {"doubts": ["Every OH bridges two Zr, whereas half of those on the like face of HfO₂ are terminal, so the two differ in their sites as well as their cation."]}, "run_times": ["placing of the adsorbate's starts, by geometry alone: 6 s on 4 vCPUs (Intel Xeon).", "relaxations with a learned potential, and not DFT, 2 runs (146 atoms): 2 to 49 s each on one shared H100.", "anneals by molecular dynamics, and relaxations with a learned potential, and not DFT, 3 runs (132 to 146 atoms): 28 to 68 s each on one shared H100.", "search for poses with the learned potential PET-MAD-S 1.6.0 and D3 (146 atoms): 1,432 s on 16 vCPUs (AMD EPYC).", "r²SCAN+rVV10 relaxation, with the learned potential PET-MAD choosing the steps, 13 runs (126 to 146 atoms): 37 to 814 s each on 16 vCPUs (AMD EPYC, Intel Xeon).", "r²SCAN+rVV10 single point, with a search for lower electronic states, 15 runs (126 to 146 atoms): 90 to 887 s each on 16 vCPUs (AMD EPYC, Intel Xeon).", "r²SCAN+rVV10 relaxation of a molecule in the DFT code, with the learned potential PET-MAD choosing the steps (20 atoms): 102 s on 16 vCPUs (Intel Xeon).", "r²SCAN+rVV10 single point of a molecule in the DFT code, with a search for lower electronic states (20 atoms): 65 s on 16 vCPUs (AMD EPYC).", "search for the step's paths with the learned potential PET-MAD and D3(BJ), 3 runs (146 atoms): 4,006 to 7,683 s each on 32 vCPUs (AMD EPYC, Intel Xeon).", "first guesses at the step's saddles with the learned potential PET-MAD and D3(BJ), 3 runs (146 atoms): 409 to 474 s each on 16 vCPUs (AMD EPYC, Intel Xeon).", "searches for saddles and their ends with a learned potential, and not DFT, 8 runs (146 atoms): 35 to 896 s each on one shared H100.", "turning groups about their bonds, with no energies, 2 runs: 2 to 3 s each on 4 vCPUs (Intel Xeon).", "checks of the proposed structures with the learned potential PET-MAD and D3(BJ), 2 runs (146 atoms): 905 to 1,741 s each on 8 vCPUs (Intel Xeon).", "r²SCAN+rVV10 search for saddles and their ends in the DFT code, with the learned potential PET-MAD choosing the steps, 2 runs (146 atoms): 2,107 to 10,943 s each on 32 vCPUs (AMD EPYC, Intel Xeon).", "r²SCAN+rVV10 relaxation of a molecule in the DFT code, with the learned potential PET-MAD choosing the steps, 2 runs (2 to 14 atoms): 19 to 59 s each on 8 vCPUs (AMD EPYC, Intel Xeon).", "r²SCAN+rVV10 single point of a molecule in the DFT code, with a search for lower electronic states, 2 runs (2 to 14 atoms): 19 to 106 s each on 8 vCPUs (AMD EPYC, Intel Xeon).", "rev-vdW-DF2 single point of a molecule in the DFT code, with a search for lower electronic states (20 atoms): 19 s on 16 vCPUs (AMD EPYC).", "optB88-vdW single point of a molecule in the DFT code, with a search for lower electronic states (20 atoms): 22 s on 16 vCPUs (AMD EPYC).", "HSE06-D3(BJ) single point of a molecule in the DFT code, with a search for lower electronic states (20 atoms): 12 s on one H100.", "ωB97M-V single point of a molecule in the DFT code, with a search for lower electronic states (20 atoms): 24 s on one H100.", "rev-vdW-DF2 single point of a molecule in the DFT code, with a search for lower electronic states, 2 runs (2 to 14 atoms): 10 to 18 s each on 8 vCPUs (AMD EPYC).", "optB88-vdW single point of a molecule in the DFT code, with a search for lower electronic states, 2 runs (2 to 14 atoms): 14 to 21 s each on 8 vCPUs (AMD EPYC).", "HSE06-D3(BJ) single point of a molecule in the DFT code, with a search for lower electronic states, 2 runs (2 to 14 atoms): 14 to 25 s each on 8 vCPUs (AMD EPYC).", "ωB97M-V single point of a molecule in the DFT code, with a search for lower electronic states, 2 runs (2 to 14 atoms): 31 to 63 s each on 8 vCPUs (AMD EPYC).", "rev-vdW-DF2 single point, with a search for lower electronic states, 2 runs (126 to 146 atoms): 57 to 67 s each on 16 vCPUs (AMD EPYC).", "optB88-vdW single point, with a search for lower electronic states, 2 runs (126 to 146 atoms): 43 to 72 s each on 16 vCPUs (AMD EPYC).", "HSE06-D3(BJ) single point, with a search for lower electronic states (126 atoms): 21 s on one H200.", "ωB97M-V single point, with a search for lower electronic states (126 atoms): 56 s on one H200.", "rev-vdW-DF2 single points on 4 structures in the DFT code, with a search for lower electronic states, 2 runs (146 atoms): 559 to 750 s each on 16 vCPUs (Intel Xeon).", "optB88-vdW single points on 4 structures in the DFT code, with a search for lower electronic states, 2 runs (146 atoms): 283 to 823 s each on 16 vCPUs (AMD EPYC, Intel Xeon).", "HSE06-D3(BJ) single points on 4 structures in the DFT code, with a search for lower electronic states, 2 runs (146 atoms): 2,448 to 5,723 s each on 16 vCPUs (AMD EPYC, Intel Xeon).", "ωB97M-V single points on 4 structures in the DFT code, with a search for lower electronic states (146 atoms): 8,192 s on 16 vCPUs (AMD EPYC).", "r²SCAN+rVV10 search for saddles and their ends in the DFT code, with the learned potential PET-MAD choosing the steps, 2 runs (146 atoms): 465 to 2,181 s each on 16 vCPUs (AMD EPYC).", "a run of the DFT code that needed more memory (132 atoms): 2,174 s on 16 vCPUs (AMD EPYC).", "ωB97M-V single points on 4 structures in the DFT code, with a search for lower electronic states (146 atoms): 8,952 s on 32 vCPUs (Intel Xeon).", "r²SCAN+rVV10 force constants by finite differences in the DFT code, 18 runs (20 to 146 atoms): 150 to 2,139 s each on 16 vCPUs (AMD EPYC, Intel Xeon).", "HSE06-D3(BJ) single point, with a search for lower electronic states (146 atoms): 505 s on 16 vCPUs (AMD EPYC).", "ωB97M-V single point, with a search for lower electronic states (146 atoms): 2,492 s on 16 vCPUs (AMD EPYC).", "r²SCAN+rVV10 force constants by finite differences in the DFT code (2 atoms): 94 s on 8 vCPUs (Intel Xeon)."]}